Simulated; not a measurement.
{"title": "HCl breaking the Si–Ge back bond of (*Ge)(*Si)(*SiCl)SiCl, on Si(100)-(2×1), with one Cl on each dimer atom", "sort": "cleavage of a back bond", "process": "chemical etching, by neutral molecules or atoms in a vacuum, with no ions, light or solvent", "equation": "(*Ge)(*Si)(*SiCl)SiCl + HCl(g) → (*Si)(*SiCl)SiCl₂ + *GeH", "notation": "A star marks an atom that is bound to the rest of the solid, a dot a dangling bond, and (g) one molecule or atom in the gas.", "surface": "Si(100)-(2×1), with one Cl on each dimer atom. Ge took the place of one of the Si atoms that bind the reacting atom to the solid.", "molecules": ["HCl, hydrogen chloride"], "series": [{"series": "A molecule breaks one of a surface atom's bonds (the proton's relay: none; the surface: Si(100)-(2×1), with one Cl on each dimer atom; the site: 1; the bond: to *Ge (a back bond); the atom's end groups: Cl; the atom's bonds to the solid: 3; the atom's replaced neighbours: 1 Ge)", "what_changes": "the etchant", "here": "HCl"}, {"series": "A molecule breaks one of a surface atom's bonds (the etchant: HCl; the proton's relay: none; the surface: Si(100)-(2×1), with one Cl on each dimer atom; the site: 1; the atom's end groups: Cl; the atom's bonds to the solid: 3; the atom's replaced neighbours: 1 Ge; the kind of bond: one to the solid)", "what_changes": "the bond", "here": "to *Ge (a back bond)"}, {"series": "A molecule breaks one of a surface atom's bonds (the etchant: HCl; the proton's relay: none; the surface: Si(100)-(2×1), with one Cl on each dimer atom; the site: 1; the atom's end groups: Cl; the atom's bonds to the solid: 3; the kind of bond: one to the solid)", "what_changes": "the atom's replaced neighbours, and where an atom has unlike bonds the one that breaks", "here": "1 Ge, bond to *Ge (a back bond)"}, {"series": "A molecule breaks one of a surface atom's bonds (the etchant: HCl; the proton's relay: none; the surface: Si(100)-(2×1), with one Cl on each dimer atom; the site: 1; the atom's end groups at first: Cl; the atom's replaced neighbours: 1 Ge; the kind of bond: one to the solid; the earlier steps' gas: Cl₂)", "what_changes": "the number of earlier steps on that atom, and where an atom has unlike bonds the one that breaks", "here": "0, (*Ge)(*Si)(*SiCl)SiCl, bond to *Ge (a back bond)"}, {"series": "A molecule breaks one of a surface atom's bonds (the etchant: HX; the proton's relay: none; the surface: Si(100)-(2×1), with one X on each dimer atom; the site: 1; the bond: to *Ge (a back bond); the atom's end groups: X; the atom's bonds to the solid: 3; the atom's replaced neighbours: 1 Ge)", "what_changes": "the halogen X", "here": "Cl"}], "method": {"slab": "The slab was cut from the bulk crystal, with 7 atomic layers and an H-capped back. The lowest 2 layers and their H are held. For this record DFT relaxed all but the 32 held atoms of the slab's 80 (GeSi₅₅H₁₆Cl₈), in a periodic cell of 10.87 by 10.87 Å at 90° (1.18 nm²) that is 27.5 Å high. The cell's sides and the held atoms' places were set beforehand, with our DFT code, another plane-wave PAW code.", "dft": "Plane-wave PAW DFT in VASP 6.6.1, with a cutoff of 500 eV, a 2×2 mesh of k-points shifted from Γ by 0.5 and 0.5 of a step, Gaussian smearing of 0.01 eV and a dipole correction. Each gas is one molecule in a box, at the same cutoff. The PAW datasets are VASP's Cl_h, Ge_d, H_GW and Si, whose projectors are applied in real space on slabs. Structures were converged on r²SCAN+rVV10's own forces, to 0.03 eV/Å unless a doubt says otherwise, by our optimiser, in which a learned potential only chooses the next point. Each energy is then a single point from a fresh start, with its total moment held at a whole number. Where a closed shell on a slab had orbitals that polarise easily, or a narrow gap, a start with opposed moments was tried too, and a triplet if that won, if the gap was narrow or, in r²SCAN+rVV10, if one atom had filled and empty levels close together. A molecule with a small gap was tried at other total moments. Other methods began from r²SCAN+rVV10's moments, and on a slab kept an open shell's total. The lowest state is given, and that search can miss a lower one. The values in HSE06-D3(BJ), rev-vdW-DF2 and RPBE are such single points on r²SCAN+rVV10's structures, and not those methods' own minima or saddles. RPBE has no dispersion term, so can put a state that dispersion binds, as it does a large adsorbed molecule, far too high. Short launches in RPBE start each run, seed its spins, and print the charges of r²SCAN+rVV10's orbitals, which they then hold still. Their energies and forces, of which VASP can warn, aren't used. HSE06's exact exchange is on VASP's coarser grid (PRECFOCK = Fast), which by an estimate puts about 1% of such cases off by 0.02 to 0.05 eV, or over 10% of a small value.", "search": "Paths were searched with the potential PET-MAD (PET-MAD-S 1.6, learned from r²SCAN without spin), with D3(BJ) added. From 1 choice of reacting atoms it relaxed 95 poses with the bonds half made, tried to climb from 1 of them to saddles, and drove the bonds from 10 other starts, and found 10 paths, repeats included. 4 of the lowest paths were then tried in DFT. The record gives one that runs downhill from the gas if there is one, and otherwise the lowest, preferring those without side reactions. Each saddle has a negative curvature in DFT, and was followed down on both sides. A lower path, or another reaction altogether, may exist. Any barrier between the gas and the path's start wasn't searched for in DFT. Beside those counts, a second search from 21 new starts, with another learned potential, offered DFT two further paths. The lowest product was also sought by a second search, from new starts.", "clusters": "A value “on a cluster” is the slab's in HSE06-D3(BJ), plus the named method's less HSE06-D3(BJ)'s on H16Cl2GeSi8, which is cut from each structure around the reacting atoms, with H on its 15 cut bonds. A gas is its own cluster. Those runs are PySCF's, all-electron and scalar-relativistic (X2C), with density fitting and no counterpoise correction. The functionals are in x2c-TZVPPall with added diffuse functions, and the VV10 and rVV10 terms are evaluated on densities that were converged without them. Whatever the cluster leaves out, such as most of a molecule's binding by dispersion, stays the hybrid's. As a test of the cut, the change from r²SCAN+rVV10 to HSE06-D3(BJ) in the barrier differs by 0.06 eV between cluster and slab, or 4% of that value. In six steps of deposition, ωB97M-V's values on a cluster lay a mean 0.07 eV (6%) from its values on the whole slab in our DFT code, mostly binding more, and 0.19 eV (25%) for one adsorption.", "zero_point_terms": "They are harmonic, from the vibrations of 10 atoms at and around the reacting bonds, with all the others held. DFT's are from central differences of 0.03 Å, which soften the turning of an X–H, so that a free H₂'s or HF's reads up to about 200i cm⁻¹. "}, "known_errors": ["Where 17 saddles from the same search were set against experiments, mostly for small molecules on silicon and metals, r²SCAN+rVV10's energy from the gas was off by 0.38 eV on average (70% of their mean size), and too low in 16. Against seven measured activation energies of eliminations from silanes, halodisilanes and germanes in the gas, r²SCAN+rVV10 with zero-point terms was off by 0.18 eV on average (8%), and missed our mark on the changes between like reactions (0.28 eV off, or about 100% of their mean size). On those molecules ωB97M-V (7%) and CCSD(T) (5%) met our marks. The highest step of one atom's removal didn't predict the measured activation energies of eight whole etches of Si and SiO₂, and missed our mark. Three of those, all by halogens or their atoms, had a stage for which no path to a stable product was found, and the other five were off by 0.8 eV on average (about 80%). These checks, and any counts of repeated searches, are from calculations in our DFT code, another code. The quickest 26 of 28 steps that were searched afresh in both codes had the same sort of outcome, though in one a search found only a part of the path. Their r²SCAN+rVV10 barriers and other energies differed by a mean 0.018 eV (under 2%), and by at most 0.05 eV but for two reaction energies (0.13 and 0.28 eV), whose searches probably found different products. The other 2 weren't compared.", "In a random 44 steps with a whole barrier, a harder search from another seed moved that by a mean 0.04 eV (3%), and lowered no highest saddle by over 0.05 eV, but in two it found only a barrier 0.3 or 0.5 eV (5 or 48%) higher. Of eight with a partial or stray path, it lowered one by 1.05 eV (75% of those barriers' mean). Of 11 with no barrier, it gave a saddle in one. ", "Energies are electronic ones, extrapolated to no smearing, with no zero-point, thermal or entropy terms and no spin–orbit coupling. They hold for this slab and coverage, and the slab's size wasn't varied for this case."], "reacting_bonds": {"mechanism_searched": "The reacting Si atom gains Cl, and the Ge atom from which it parts gains H.", "site_and_mechanism": "directly", "bonds_to_form": ["Si49–Cl81", "Ge48–H82"], "bonds_to_break": ["Cl81–H82", "Si49–Ge48"]}, "outcome": "One saddle was found on the path.", "values": [{"quantity": "barrier", "definition": "The energy of the saddle less that of the adsorbed complex. The path itself starts 0.38 eV above the latter, and no barrier between those two was calculated.", "eV": {"r²SCAN+rVV10": 1.68, "HSE06-D3(BJ)": 1.73, "rev-vdW-DF2": 1.52, "RPBE": 2.23, "ωB97M-V on a cluster": 1.87}, "agreement": "The slab's 3 methods with dispersion span 0.21 eV, or 12% of r²SCAN+rVV10's value.", "zero_point_term_to_add_eV": {"r²SCAN+rVV10": -0.05}}, {"quantity": "saddle's energy from the gas", "definition": "The energy of the saddle less that of the reactants apart. It's negative where the saddle lies below the gas's level.", "eV": {"r²SCAN+rVV10": 1.51, "HSE06-D3(BJ)": 1.58, "rev-vdW-DF2": 1.37, "RPBE": 2.3, "ωB97M-V on a cluster": 1.73}, "agreement": "The slab's 3 methods with dispersion agree on the sign, and span 0.21 eV, or 14% of r²SCAN+rVV10's value. RPBE, without dispersion, has the same sign as r²SCAN+rVV10.", "zero_point_term_to_add_eV": {"r²SCAN+rVV10": -0.03}}, {"quantity": "reverse barrier", "definition": "The energy of the saddle less that of the path's end.", "eV": {"r²SCAN+rVV10": 1.23, "HSE06-D3(BJ)": 1.22, "rev-vdW-DF2": 1.08, "RPBE": 1.2, "ωB97M-V on a cluster": 1.43}, "agreement": "The slab's 3 methods with dispersion span 0.15 eV, or 12% of r²SCAN+rVV10's value.", "zero_point_term_to_add_eV": {"r²SCAN+rVV10": -0.08}}, {"quantity": "largest rise", "definition": "Each method's own largest rise from one state to a later one, between the reactants and the products, among the states that it calculated. In r²SCAN+rVV10 it's from the adsorbed complex to the saddle.", "eV": {"r²SCAN+rVV10": 1.68, "HSE06-D3(BJ)": 1.73, "rev-vdW-DF2": 1.52, "RPBE": 2.3, "ωB97M-V on a cluster": 1.87}, "agreement": "The slab's 3 methods with dispersion span 0.21 eV, or 12% of r²SCAN+rVV10's value.", "zero_point_term_to_add_eV": {"r²SCAN+rVV10": -0.05}}, {"quantity": "adsorption energy", "definition": "The energy of the adsorbed complex less that of the reactants apart. It's negative where the gas binds, before it reacts. Only places near the reacting sites were searched.", "eV": {"r²SCAN+rVV10": -0.17, "HSE06-D3(BJ)": -0.16, "rev-vdW-DF2": -0.15, "RPBE": 0.07, "ωB97M-V on a cluster": -0.14}, "agreement": "The slab's 3 methods with dispersion agree on the sign, and span 0.02 eV, or 12% of r²SCAN+rVV10's value. RPBE, without dispersion, has the opposite sign to r²SCAN+rVV10.", "zero_point_term_to_add_eV": {"r²SCAN+rVV10": 0.02}}, {"quantity": "reaction energy", "definition": "The energy of the path's end less that of the reactants apart. It's negative where the step releases energy. The product is the minimum in which this path ends, and may not be the lowest.", "eV": {"r²SCAN+rVV10": 0.29, "HSE06-D3(BJ)": 0.36, "rev-vdW-DF2": 0.28, "RPBE": 1.1, "ωB97M-V on a cluster": 0.3}, "agreement": "The slab's 3 methods with dispersion agree on the sign, and span 0.08 eV, or 28% of r²SCAN+rVV10's value. RPBE, without dispersion, has the same sign as r²SCAN+rVV10.", "zero_point_term_to_add_eV": {"r²SCAN+rVV10": 0.05}}], "rate_constants": {"about": "log₁₀ of rates in s⁻¹ over one saddle at one site, by harmonic transition-state theory. Each takes its method's energies, and r²SCAN+rVV10's quantum vibrations of the atoms that the zero-point terms cover, with those under 50 cm⁻¹ raised to that. The spread is that of the methods with dispersion. It isn't the whole error, since tunnelling, other paths, anharmonic motion and the other atoms' entropy are left out. None is given where a barrier is too low for the theory, or from a molecule that the method binds by under 3kT. They haven't been checked against measurements, and aren't rates of growth or etching.", "tables": [{"of": "From the gas over the saddle. It's for a free site and an ideal gas at 1 Torr, and holds while adsorbed molecules mostly desorb again. None is given where they would mostly fill the site.", "rates": [{"celsius": 25, "log10_per_second": {"r²SCAN+rVV10": -22.2, "HSE06-D3(BJ)": -23.3, "rev-vdW-DF2": -19.8, "RPBE": -35.4, "ωB97M-V on a cluster": -25.8}, "spread_in_decades": 6.0}, {"celsius": 250, "log10_per_second": {"r²SCAN+rVV10": -11.5, "HSE06-D3(BJ)": -12.1, "rev-vdW-DF2": -10.1, "RPBE": -19.0, "ωB97M-V on a cluster": -13.5}, "spread_in_decades": 3.4}, {"celsius": 600, "log10_per_second": {"r²SCAN+rVV10": -5.6, "HSE06-D3(BJ)": -6.0, "rev-vdW-DF2": -4.8, "RPBE": -10.1, "ωB97M-V on a cluster": -6.8}, "spread_in_decades": 2.0}]}, {"of": "From the adsorbed complex over the saddle. The molecule can desorb instead, so this doesn't rank gases by how readily they react.", "rates": [{"celsius": 25, "log10_per_second": {"r²SCAN+rVV10": -16.3, "HSE06-D3(BJ)": -17.2, "rev-vdW-DF2": -13.5, "RPBE": null, "ωB97M-V on a cluster": -19.5}, "spread_in_decades": 6.0}, {"celsius": 250, "log10_per_second": {"r²SCAN+rVV10": -4.7, "HSE06-D3(BJ)": -5.2, "rev-vdW-DF2": null, "RPBE": null, "ωB97M-V on a cluster": null}}]}, {"of": "Backwards from the path's end over the saddle.", "rates": [{"celsius": 25, "log10_per_second": {"r²SCAN+rVV10": -6.4, "HSE06-D3(BJ)": -6.2, "rev-vdW-DF2": -4.0, "RPBE": -5.9, "ωB97M-V on a cluster": -9.7}, "spread_in_decades": 5.7}, {"celsius": 250, "log10_per_second": {"r²SCAN+rVV10": 2.1, "HSE06-D3(BJ)": 2.2, "rev-vdW-DF2": 3.5, "RPBE": 2.4, "ωB97M-V on a cluster": 0.2}, "spread_in_decades": 3.3}, {"celsius": 600, "log10_per_second": {"r²SCAN+rVV10": 6.7, "HSE06-D3(BJ)": 6.8, "rev-vdW-DF2": 7.5, "RPBE": 6.9, "ωB97M-V on a cluster": 5.6}, "spread_in_decades": 1.9}]}]}, "notes": ["A separate search over sites and conformers found no product of this equation alone that lies more than 0.05 eV below this path's."], "states": {"about": "All of these are r²SCAN+rVV10's, unless a key names another method. An atom's number is its place in the cell, and a bonded neighbour is any atom within about 1.3 times the sum of the covalent radii, which at a saddle can be a mere contact. Energies count from the surface before the step, with any arriving gas far away. An imaginary wavenumber is from DFT's curvature along a direction that the optimiser's model gave, so its size is roughly a lower limit. Stiff vibrations are the harmonic ones above 1300 cm⁻¹, of the atoms around the reacting bonds alone. A slab's gap and edges are those of the whole thin slab at its k-points, surface states and underside included, so they aren't the material's own. Those points omit Γ, so they can overstate even the slab's gap, and serve only to compare states. Where a molecule has no bound empty level, its LUMO is a state of its box. The dipole is the whole cell's, and is positive where its positive end is on top. Bader's charges are left out where their basins were doubtful, and on a slab with covalent bonds between like atoms, where their signs can mislead. Hirshfeld's are on another scale, and are usually several times smaller. ", "in_order": [{"state": "the surface before the step", "is": "a minimum", "lengths_Å": {"Si49–Ge48": 2.39}, "bonded_neighbours_Å": {"Ge48": "Si49 2.39, Si56 2.39, Si36 2.40, Si33 2.40", "Si49": "Cl73 2.06, Si41 2.35, Si52 2.42, Ge48 2.39"}, "hirshfeld_charges_e": {"Ge48": -0.03, "Si49": 0.1}, "gap_eV": {"r²SCAN+rVV10": 1.51, "HSE06-D3(BJ)": 1.95}, "band_edges_from_the_vacuum_eV": {"r²SCAN+rVV10": {"highest_filled": -6.18, "lowest_empty": -4.68}, "HSE06-D3(BJ)": {"highest_filled": -6.48, "lowest_empty": -4.53}}, "dipole_e_Å": -0.64}, {"state": "the arriving gas", "is": "a molecule of HCl", "lengths_Å": {"Cl81–H82": 1.28}, "stiff_vibrations_per_cm": [2979], "bonded_neighbours_Å": {"Cl81": "H82 1.28", "H82": "Cl81 1.28"}, "hirshfeld_charges_e": {"Cl81": -0.11, "H82": 0.11}, "homo_lumo_gap_eV": {"r²SCAN+rVV10": 7.79, "HSE06-D3(BJ)": 8.3}}, {"state": "the adsorbed complex", "is": "a minimum off the path, the lowest that was found with the gas whole, which may lie at another site", "energy_eV": -0.17, "lengths_Å": {"Cl81–H82": 1.28, "H82–Cl78": 2.76, "H82–Cl77": 2.86}, "stiff_vibrations_per_cm": [2927], "bonded_neighbours_Å": {"Cl77": "Si53 2.06", "Cl78": "Si54 2.06", "Cl81": "H82 1.28", "H82": "Cl81 1.28"}, "hirshfeld_charges_e": {"Cl77": -0.08, "Cl78": -0.07, "Cl81": -0.12, "H82": 0.07}, "gap_eV": {"r²SCAN+rVV10": 1.51, "HSE06-D3(BJ)": 1.95}, "dipole_e_Å": -0.82}, {"state": "the path's start", "is": "a minimum", "energy_eV": 0.22, "lengths_Å": {"Si49–Cl81": 3.78, "Ge48–H82": 3.36, "Cl81–H82": 1.3, "Si49–Ge48": 2.41}}, {"state": "the saddle", "is": "a saddle", "energy_eV": 1.51, "lengths_Å": {"Si49–Cl81": 2.91, "Ge48–H82": 1.76, "Cl81–H82": 1.81, "Si49–Ge48": 2.78}, "angles_deg": {"H82–Cl81–Si49": 34, "Ge48–Si49–Cl81": 73, "Cl81–H82–Ge48": 143, "Si49–Ge48–H82": 37}, "imaginary_wavenumber_per_cm": 500, "bonded_neighbours_Å": {"Ge48": "H82 1.76, Si56 2.38, Si36 2.39, Si33 2.42, Si49 2.78", "Si49": "H82 1.73, Cl73 2.04, Si41 2.36, Si52 2.39, Ge48 2.78", "Cl81": "none", "H82": "Si49 1.73, Ge48 1.76"}, "hirshfeld_charges_e": {"Ge48": 0.05, "Si49": 0.15, "Cl81": -0.15, "H82": -0.04}, "gap_eV": {"r²SCAN+rVV10": 1.49, "HSE06-D3(BJ)": 1.94}, "dipole_e_Å": -0.69}, {"state": "the path's end", "is": "a minimum", "energy_eV": 0.29, "lengths_Å": {"Si49–Cl81": 2.06, "Ge48–H82": 1.55, "Cl81–H82": 2.61, "Si49–Ge48": 3.52}, "stiff_vibrations_per_cm": [1970], "bonded_neighbours_Å": {"Ge48": "H82 1.55, Si33 2.37, Si36 2.37, Si56 2.39", "Si49": "Cl81 2.06, Cl73 2.08, Si52 2.42, Si41 2.43", "Cl81": "Si49 2.06", "H82": "Ge48 1.55"}, "hirshfeld_charges_e": {"Ge48": 0.03, "Si49": 0.18, "Cl81": -0.07, "H82": -0.09}, "gap_eV": {"r²SCAN+rVV10": 1.59, "HSE06-D3(BJ)": 2.04}, "dipole_e_Å": -0.66}]}, "structures": {"about": "Positions in Å of the reacting groups and the atoms that hold them, with the vacuum along +z. The minima and saddles are r²SCAN+rVV10's. The slab is periodic in its plane, so two bonded atoms may be printed a cell apart.", "the path's start": "Si33 -0.02 5.46 12.54; Si36 2.70 2.73 12.25; Si41 4.14 6.72 13.71; Ge48 1.43 4.04 13.85; Si49 3.36 4.91 14.99; Si52 4.99 3.16 14.88; Si56 0.53 2.09 14.94; Cl73 3.27 5.36 17.00; Cl81 0.02 5.58 16.64; H82 -0.10 4.31 16.84", "the saddle": "Si33 -0.05 5.49 12.47; Si36 2.78 2.70 12.22; Si41 4.17 6.71 13.74; Ge48 1.33 3.91 13.67; Si49 3.51 4.90 15.09; Si52 5.03 3.07 14.88; Si56 0.46 2.12 14.99; Cl73 3.44 5.09 17.12; Cl81 1.33 6.79 15.46; H82 1.82 5.17 14.81", "the path's end": "Si33 -0.08 5.46 12.37; Si36 2.72 2.68 12.18; Si41 4.23 6.74 13.92; Ge48 1.31 3.97 13.58; Si49 3.88 5.12 15.69; Si52 5.02 3.11 15.00; Si56 0.49 2.20 14.96; Cl73 5.20 5.50 17.25; Cl81 2.10 5.20 16.74; H82 2.40 4.91 14.16"}, "run_times": ["search for the step's paths with the learned potential PET-MAD and D3(BJ) (82 atoms): 878 s on 16 vCPUs (AMD EPYC).", "starts for a second search with the learned potential PET-MAD and D3(BJ) (82 atoms): 186 s on 8 vCPUs (AMD EPYC).", "searches for saddles and their ends with a learned potential, and not DFT (82 atoms): 59 s on one shared H100.", "single points on a second search's paths with the learned potential PET-MAD and D3(BJ) (82 atoms): 33 s on 4 vCPUs (AMD EPYC).", "search for the lowest product with the learned potential PET-MAD and D3(BJ) (82 atoms): 98 s on 16 vCPUs (Intel Xeon).", "first guesses at the step's saddles with the learned potential PET-MAD and D3(BJ) (82 atoms): 277 s on 16 vCPUs (AMD EPYC).", "relaxations with a learned potential, and not DFT (82 atoms): 30 s on one shared H100.", "checks of the proposed structures with the learned potential PET-MAD and D3(BJ) (82 atoms): 12 s on 8 vCPUs (Intel Xeon).", "single points of a molecule or a capped cluster in HSE06-D3(BJ), ωB97M-V, r²SCAN+rVV10, in a triple-zeta basis, in PySCF, 4 runs (25 to 27 atoms): 231 to 327 s each on 16 vCPUs (AMD EPYC).", "single points of a molecule or a capped cluster in HSE06-D3(BJ), ωB97M-V, r²SCAN+rVV10, in a triple-zeta basis, in PySCF (2 atoms): 6 s on 8 vCPUs (AMD EPYC)."]}